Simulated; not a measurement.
{"formula": "CsHSO4", "space_group": "P2_1/m", "property": "orbital make-up of the electronic states", "method": {"name": "r²SCAN, with Löwdin's projections of the states", "program": "our DFT code", "known_error": "In our tests on 61 crystals, our DFT code and VASP agreed within 0.05 eV on a centre and 1 point on a share nine times in ten, but another choice of orbitals often changes a share by 10 to 60% of itself, and typically moves a centre by 0.1 eV, or by 0.3 for an early metal's d and 0.7 for a metal's p."}, "notes": ["Our DFT code projects the states on free atoms' orbitals, made orthogonal by Löwdin's method, and our own script averages over energy, so counts and shares are approximate.", "A shell's centre is the mean energy of the middle 80% of its filled states, over all its element's atoms, and its marks are the means around their 10% and 90% points. Its count includes its share of the bonds, so a formally empty shell has one too.", "Energies are from the valence-band top, and states are counted down to −12 eV, or −17 for Cs 5p. A shell may have gaps between its marks, so its centre is a mean and needn't be a level. Weight in a distant band can pull a mark far out, and the centre too.", "The shares of the highest filled and the lowest empty state are means over any states that are degenerate with them. Those within 0.3 eV can differ, since a flatter band nearby can outweigh that state.", "The empty d shell of Cs isn't projected on, so the other atoms' shares take in part of that weight.", "These states are calculated without spin–orbit coupling, which would split Cs 5p.", "The remaining notes are on the crystal's structure and ground state.", "A real form can lie above another if it is made at high pressure or temperature. DFT can also misrank two forms, as r²SCAN puts rutile above anatase, and hcp Co above bcc.", "The gap in r²SCAN is typically 20 to 30% too narrow, by our tests."], "caution": "Some of these results are doubtful; see the notes after them.", "values": {"filled_shells": {"Cs 5p": {"electrons_per_atom": 6.0, "centre_eV": -5.44, "lower_mark_eV": -6.1, "upper_mark_eV": -4.4}, "H 1s": {"electrons_per_atom": 0.4, "centre_eV": -8.39, "lower_mark_eV": -10.1, "upper_mark_eV": -3.8}, "S 3p": {"electrons_per_atom": 1.3, "centre_eV": -5.82, "lower_mark_eV": -8.3, "upper_mark_eV": -3.3}, "O 2p": {"electrons_per_atom": 4.9, "centre_eV": -2.62, "lower_mark_eV": -7.0, "upper_mark_eV": -0.2}}, "shares_within_0.3_eV_of_the_valence_band_top_percent": {"O 2p": 99, "the rest": 1}, "shares_within_0.3_eV_of_the_conduction_band_bottom_percent": {"O 2p": 4, "H 1s": 3, "the rest": 93}, "shares_of_the_highest_filled_state_percent": {"O 2p": 99, "the rest": 1}, "shares_of_the_lowest_empty_state_percent": {"O 2p": 3, "H 1s": 3, "the rest": 94}}, "structure": {"cell": {"a": 5.513, "b": 5.812, "c": 7.211, "beta": 101.35}, "sites": [["Cs", "2e", 0.4881, 0.25, 0.286], ["H", "2a", 0, 0, 0], ["S", "2e", 0.0462, 0.25, 0.7615], ["O", "2e", 0.183, 0.25, 0.61], ["O", "2e", 0.7781, 0.25, 0.7048], ["O", "4f", 0.1269, 0.0406, 0.8862]], "relaxed_in": "r²SCAN", "starting_structure": "a calculated one from the Materials Project"}, "ground_state": {"method": "r²SCAN", "program": "our DFT code", "energy_above_hull_meV_per_atom": 11, "magnetic_order": "none"}, "notes_on_the_results": {"notes": ["What a shell has below the lowest energy that is counted, as in the 2s bands of N, O and F, is left out, so its count can be short. That limit may run through a band here, so the marks and centres of H 1s may depend on it.", "The highest energy at which Cs 5p holds most of the states is −4.63 eV, and the next band begins 0.60 eV above that.", "The rest of the states lies in shells that aren't named, such as most elements' outer s, or in no orbital, as between the atoms. At the conduction-band bottom it is so large that the named shells are a poor description. Most metals' empty p shells aren't projected on, so their neighbours' counts and shares take in part of that weight.", "The remaining notes are on the crystal's structure and ground state.", "The crystal lies 11 meV per atom above another structure of this formula, one from the Materials Project in space group P2_1/c."]}, "run_times": {"this_property": ["Our DFT code, r²SCAN single point with density of states (14 atoms, 100 k-points, 800-point k-mesh for the density of states): 23 s on 16 vCPUs (AMD EPYC)."]}}